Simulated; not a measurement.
{"formula": "ScH2Cl3", "space_group": "P6_3/mmc", "property": "orbital make-up of the electronic states", "method": {"name": "r²SCAN+rVV10, with Löwdin's projections of the states", "program": "our DFT code", "known_error": "In our tests on 61 crystals, our DFT code and VASP agreed within 0.05 eV on a centre and 1 point on a share nine times in ten, but another choice of orbitals often changes a share by 10 to 60% of itself, and typically moves a centre by 0.1 eV, or by 0.3 for an early metal's d and 0.7 for a metal's p."}, "notes": ["Our DFT code projects the states on free atoms' orbitals, made orthogonal by Löwdin's method, and our own script averages over energy, so counts and shares are approximate.", "A shell's centre is the mean energy of the middle 80% of its filled states, over all its element's atoms, and its marks are the means around their 10% and 90% points. Its count includes its share of the bonds, so a formally empty shell has one too.", "Energies are from the valence-band top, and states are counted down to −12 eV, or −17 for Sc 3d and Cl 3p. A shell may have gaps between its marks, so its centre is a mean and needn't be a level. Weight in a distant band can pull a mark far out, and the centre too.", "The shares of the highest filled and the lowest empty state are means over any states that are degenerate with them. Those within 0.3 eV can differ, since a flatter band nearby can outweigh that state.", "The rest of the states lies in shells that aren't named, such as most elements' outer s, or in no orbital, as between the atoms. Most metals' empty p shells aren't projected on, so their neighbours' counts and shares take in part of that weight.", "The d shell of Sc is wide enough to take in part of the neighbours' states, so its weight in the filled states can be too high.", "The remaining notes are on the crystal's structure and ground state.", "The gap of a halide in r²SCAN+rVV10 is typically 25 to 35% too narrow, by our tests."], "structure": {"cell": {"a": 6.985, "c": 6.376}, "sites": [["Sc", "2a", 0, 0, 0], ["H", "4f", "1/3", "2/3", 0.1916], ["Cl", "6h", 0.8414, 0.6828, 0.25]], "relaxed_in": "r²SCAN+rVV10", "starting_structure": "a calculated one from the Alexandria database"}, "values": {"filled_shells": {"Sc 3d": {"electrons_per_atom": 1.5, "centre_eV": null, "lower_mark_eV": null, "upper_mark_eV": -1.4}, "H 1s": {"electrons_per_atom": 1.0, "centre_eV": -3.02, "lower_mark_eV": -3.3, "upper_mark_eV": -2.1}, "Cl 3p": {"electrons_per_atom": 5.4, "centre_eV": -1.59, "lower_mark_eV": -2.8, "upper_mark_eV": -0.5}}, "shares_within_0.3_eV_of_the_valence_band_top_percent": {"Cl 3p": 99}, "shares_within_0.3_eV_of_the_conduction_band_bottom_percent": {"Sc 3d": 83, "Cl 3p": 12, "the rest": 5}, "shares_of_the_highest_filled_state_percent": {"Cl 3p": 100}, "shares_of_the_lowest_empty_state_percent": {"Sc 3d": 84, "Cl 3p": 11, "the rest": 5}}, "ground_state": {"method": "r²SCAN+rVV10", "program": "our DFT code", "energy_above_hull_meV_per_atom": 62, "magnetic_order": "none"}, "notes_on_the_results": {"notes": ["Part of Sc 3d lies far down, among the s bands, which pull its lower mark down to −11.1 eV, and can pull its centre too, which comes out at −2.73 eV, so neither is given as a value."]}, "run_times": {"this_property": ["Our DFT code, r²SCAN+rVV10 single point with density of states (12 atoms, 4×4×4 k-mesh, 9×9×9 k-mesh for the density of states): 7 s on 16 vCPUs (AMD EPYC)."]}}